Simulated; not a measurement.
{"formula": "LiMnO(AsO4)", "space_group": "P-1", "property": "lattice thermal conductivity", "of": {"temperature_K": 600}, "method": {"name": "the phonons' Boltzmann equation with three-phonon, four-phonon and isotope scattering but none by spins, and wave-like tunnelling between branches, on forces from r²SCAN+U", "program": "The DFT code, phono3py 4.13 and FourPhonon 1.3, with our own scripts for the force constants", "known_error": "In our test of r²SCAN near 300 K on 7 crystals with such strongly damped phonons, it was typically a factor of 1.4 from the measured value, and mostly too low. None of those was a metal or a magnet, or held hydrogen."}, "notes": ["The crystal is taken as perfectly ordered, and any mixing of its elements on one kind of site, as in a solid solution, would usually lower the conductivity, and greatly if their masses differ widely.", "The conductivity is a mean over directions, for the perfect lattice as it is at 0 K, whether or not that survives to this temperature.", "The force constants were fitted to the forces in 70 randomly displaced supercells, with Born charges found by perturbation theory with PBEsol+U, on the crystal as relaxed in that, with a U of 3.9 eV on Mn.", "The forces are those of the antiferromagnetic state that was calculated, at 0 K. Heat that the spins carry is left out, and so is their scattering of phonons. That scattering would lower the lattice's part, above all where the spins are disordered. In our test at 300 K, MnF₂, MnO and MnTe, and NiO and Fe₂O₃ with a U, came out at 0.7 to 1.4 times their measured conductivities, but Cr₂O₃ at 3.4 times.", "The strongest bonds set the cubic forces' share, which says little of a loosely held atom.", "The carriers' medians are weighted by the heat that each mode carries, and that of the free path needn't be the product of the other two. These medians follow whichever modes still carry the heat, so more scattering can raise them.", "Branches are counted from the lowest at each wavevector.", "The phonons' mesh has 441 wavevectors, and a listed mode's share of the heat is that of all its equivalent wavevectors together. The modes nearest Γ also stand for the longer waves that the mesh misses, so their shares, and those of the lowest frequencies, depend on the mesh. The four-phonon rates are sampled at random, so the lifetime and share of a mode that is scattered mostly that way can be far off.", "Tunnelling between branches is in the conductivity, and is left out of the shares of the heat and of the medians.", "An element's sites are numbered in the order in which the structure lists them.", "The heat capacity and the diffusivity too are the vibrations' alone.", "Wavevectors q are in the reciprocal axes of the conventional cell.", "The remaining notes are on the crystal's structure and ground state.", "In our tests on oxides, the gap in r²SCAN with a U missed measured ones by 0.5 eV on average, and was about as often too wide as too narrow.", "r²SCAN+U can choose the wrong magnetic order, or give one to a crystal that really has none."], "caution": "Some of these results are doubtful; see the notes after them.", "structure": {"cell": {"a": 5.147, "b": 5.362, "c": 6.858, "alpha": 105.13, "beta": 102.8, "gamma": 106.8}, "sites": [["Li", "2i", 0.3355, 0.7257, 0.2915], ["Mn", "1a", 0, 0, 0], ["Mn", "1b", 0, 0, 0.5], ["As", "2i", 0.3095, 0.6741, 0.7584], ["O", "2i", 0.0319, 0.6512, 0.8552], ["O", "2i", 0.0962, 0.9435, 0.2541], ["O", "2i", 0.2946, 0.8593, 0.5908], ["O", "2i", 0.3008, 0.3617, 0.6143], ["O", "2i", 0.3867, 0.2022, 0.0329]], "relaxed_in": "r²SCAN+U (U = 1.7 eV on Mn)", "starting_structure": "a calculated one from the Materials Project"}, "values": {"conductivity_W_per_m_K": 3.5, "conductivity_by_axis_W_per_m_K": {"a": 3.3, "b": 3.6, "c": 3.9}, "principal_conductivities_W_per_m_K": [2.6, 3.9, 4.1], "isotopically_pure_conductivity_W_per_m_K": 3.5, "conductivity_in_100_nm_grains_W_per_m_K": 3.1, "conductivity_by_axis_within_one_100_nm_grain_W_per_m_K": {"a": 3.0, "b": 3.1, "c": 3.4}, "frequency_below_which_heat_is_carried_in_100_nm_grains_cm-1": {"50%": 97, "90%": 520}, "percent_of_heat_by_the_lowest_three_branches_in_100_nm_grains": 68, "lattice_thermal_diffusivity_mm2_per_s": 0.97, "isochoric_heat_capacity_MJ_per_m3_K": 3.61, "heat_carriers": {"median_free_path_nm": 9.5, "median_speed_km_per_s": 3.8, "median_lifetime_ps": 2.6, "percent_of_heat_capacity_that_carries_half_the_heat": 0.87}, "frequency_below_which_heat_is_carried_cm-1": {"50%": 88, "90%": 448}, "percent_of_heat_by_frequency_cm-1": {"0 to 100": 58, "100 to 200": 25, "200 to 300": 3, "300 to 400": 3, "400 to 500": 2, "500 to 600": 3, "600 to 700": 5, "over 700": 1}, "percent_of_heat_by_branch": {"1": 23, "2": 31, "3": 19, "4": 5, "5": 2, "6": 2, "7 to 48": 19}, "modes_that_carry_the_most_heat": [{"branch": 3, "at": "q = (0, 1/7, −1/7)", "equivalent_wavevectors": 2, "frequency_cm-1": 68, "speed_km_per_s": 6.5, "lifetime_ps": 8.5, "percent_of_heat": 3.0}, {"branch": 1, "at": "q = (1/9, −1/7, 0)", "equivalent_wavevectors": 2, "frequency_cm-1": 39, "speed_km_per_s": 3.8, "lifetime_ps": 24, "percent_of_heat": 2.8}, {"branch": 3, "at": "q = (0, 0, 1/7)", "equivalent_wavevectors": 2, "frequency_cm-1": 57, "speed_km_per_s": 7.3, "lifetime_ps": 7.8, "percent_of_heat": 2.8}, {"branch": 1, "at": "q = (0, 0, 1/7)", "equivalent_wavevectors": 2, "frequency_cm-1": 30, "speed_km_per_s": 4.1, "lifetime_ps": 20, "percent_of_heat": 2.3}, {"branch": 3, "at": "q = (1/9, 0, −1/7)", "equivalent_wavevectors": 2, "frequency_cm-1": 57, "speed_km_per_s": 6.5, "lifetime_ps": 5.3, "percent_of_heat": 1.6}, {"branch": 2, "at": "q = (1/9, −1/7, 0)", "equivalent_wavevectors": 2, "frequency_cm-1": 44, "speed_km_per_s": 4.2, "lifetime_ps": 10, "percent_of_heat": 1.6}, {"branch": 3, "at": "q = (1/9, −1/7, 0)", "equivalent_wavevectors": 2, "frequency_cm-1": 75, "speed_km_per_s": 6.8, "lifetime_ps": 3.5, "percent_of_heat": 1.4}, {"branch": 2, "at": "q = (0, 1/7, −1/7)", "equivalent_wavevectors": 2, "frequency_cm-1": 48, "speed_km_per_s": 4.6, "lifetime_ps": 7.9, "percent_of_heat": 1.4}], "heat_capacity_weighted_anharmonic_linewidth_percent_of_frequency": 6.5, "that_linewidth_without_four_phonon_scattering_percent": 3.4, "cubic_forces_at_classical_thermal_displacements_percent_of_harmonic": 22, "four_phonon_percent_of_heat_carrying_phonons_scattering": 19, "tunnelling_percent_of_conductivity": 24}, "ground_state": {"method": "r²SCAN+U", "program": "dft", "energy_above_hull_meV_per_atom": 30, "magnetic_order": "antiferromagnetic"}, "notes_on_the_results": {"notes": ["The direction of the lowest principal value lies 33° from the normal to b and c.", "The conductivity would be 23% higher without four-phonon scattering, and 1% lower in the relaxation-time approximation.", "Our own correction for the longest sound waves, which phono3py's mesh samples poorly, gives 11% of the conductivity.", "The grains' walls are taken to scatter every phonon. The conductivity in grains includes 0.83 W/(m K) of tunnelling, which was calculated again with the walls' scattering added to the modes' widths. The values by axis within one grain include tunnelling.", "Tunnelling isn't calculated again for the mean values without four-phonon scattering and with one isotope of each element, but is held at 0.83 W/(m K).", "By the fitted force constants, the lowest optical mode at Γ is 102 cm⁻¹, with 80% of its kinetic energy on O (38% on O4 and 26% on O3) and 18% on As; and the lowest mode of the waves that double the cell, at q = (0, 1/2, 0), is 83 cm⁻¹, moving the atoms mostly along a, with 38% of its kinetic energy on As, 37% on O (17% on O5 and 11% on O1) and 22% on Mn (18% on Mn1). A mode can be low because its atoms are heavy, so these shares needn't show which atom is held most loosely.", "At 600 K its phonons are strongly damped. Heat then also shifts their frequencies, which is left out, and can change the value by a third or more.", "A separate calculation of its harmonic spectrum, by frozen waves, found no imaginary mode at its own wavevectors."]}, "run_times": {"this_property": ["Drawing of randomly displaced supercells: 4 s on 4 vCPUs (AMD EPYC).", "r²SCAN+U single point, 74 runs (spin-polarised): from 30 s (96 atoms, 8 k-points) to 2.5 min (160 atoms, 12 k-points) on 16 vCPUs (AMD EPYC), summing to 87 min.", "PBEsol+U single point, 2 runs (32 atoms, spin-polarised): 9 s (30 k-points) and 22 s (120 k-points) on 16 vCPUs (AMD EPYC).", "PBEsol+U relaxation (32 atoms, 30 k-points, spin-polarised, 6 steps): 17 s on 16 vCPUs (AMD EPYC).", "PBEsol+U single point with band energies, 3 runs (32 atoms, 120 k-points, spin-polarised): from 21 s (bands at 15 k-points) to 47 s (bands at 66 k-points) on 16 vCPUs (AMD EPYC), summing to 1.9 min.", "PBEsol+U DFPT permittivity and Born charges with their ground state (32 atoms, 72 k-points, further k-points of its own for the field's response, spin-polarised): 2.6 min on 16 vCPUs (AMD EPYC).", "phono3py and FourPhonon, phonon Boltzmann transport with three-phonon scattering and randomly sampled four-phonon processes, after a fit of force constants to given forces (16 atoms, 441 three-phonon q-points): 9.6 min on 16 vCPUs (Intel Xeon).", "Together these used 27 vCPU-hours."]}}